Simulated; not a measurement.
{"what": "the Si 2p XPS line, atom by atom", "series": ["the Si 2p line in this stack, by the atom's bonds and depth, with typical atoms of the commonest and the most unlike bondings", "the Si 2p line of a film, from that of the Si beside it, by the film", "the Si 2p line of Si in each bonding at an interface, from that of the Si there, by the stack"], "stack": "SiO₂ on Si(111)", "model": "The clean cell has 273 atoms and is 11.5 × 13.3 Å in the plane. It repeats 18 Å of Si and 12 Å of amorphous SiO₂, with no vacuum. In the plane the Si has r²SCAN's lattice constant (a = 5.444 Å). The film is one small, fully bonded network of about 2.3 g/cm³, which stands in for the glass. The channel's atoms with one, two and three bonds to O number 10, 1 and 0 at interface 1, and 10, 0 and 0 at interface 2. The cell is one of 48 networks that were annealed by switching bonds under a model of springs, with six H atoms on chosen sorts of site. The learned potential PET-MAD relaxed the lowest, and r²SCAN chose among eight for a low energy, a clean gap, a small field in the channel and a usual density. The cell was aged until 47 anneals and pushes with PET-MAD proposed nothing that r²SCAN put 0.01 eV lower. r²SCAN then relaxed its atoms and its period. A real interface has many local structures, and this is only one.", "method": "XPS binding energies by ΔSCF in VASP 6.6.1, with plane waves to 420 eV and PAW potentials, in the screened hybrid HSE06, the meta-GGA r²SCAN and the GGA PBEsol, each self-consistent. A binding energy is the total energy with one core electron taken from one atom, less the ground state's, with the atoms held. The valence electrons relax about the hole. The hole is spherical and has no spin, and the other core electrons are frozen, so there are no multiplets, spin–orbit splittings, satellites or widths. The structures were relaxed beforehand in our DFT code's HSE06. The runs have the one k-point (¼, ¼, ¼). The electron leaves the cell, and the hole's periodic images are removed by this study's own solution of Komsa and Pasquarello's model, with the layers' calculated optical permittivities. That leaves a lone hole at its nearest interface, with the thick layer on each side going on for ever, and with any layer of under 8.5 Å between them as it is. No layer has free carriers. The PAW files are H, O and Si_GW. VASP's warning from BRMIX comes once, as a charged cell's run starts from neutral atoms' densities, and is harmless there. Where mixing didn't settle, a run went on by direct minimisation, and any error from FEXCP is that first try's.", "known_errors": "Against measurements, this study's HSE06 values (r²SCAN's at metals) were off on average by 0.32 eV (28.4%) in 55 shifts of atoms at interfaces or defects (with the right sign in 50 of the 51 of 0.3 eV or more), 0.33 eV (12.1%) in 16 shifts between layers (with the right sign in 16 of the 16 of 0.3 eV or more) and 0.42 eV (42% of a typical shift of 1 eV) in 38 lines counted from another element's or from a metal's Fermi level. Our marks are 25% with nine right signs in ten for each of the first two groups, and 0.5 eV for the third. By those, the first misses. Without GeO₂'s values, whose miss led us to change Ge's PAW file, the first group was 0.29 eV (26.6%) off, and the first misses. 49 more measured values have no calculated one. A measured peak's assignment to a bonding is itself often inferred, and some were measured on another shell, as Ga's and Ge's 3d. Of the shifts in the first two groups, Si's 36 were 0.20 eV (10.8%) off. As a test of the frozen core, HSE06's shifts between gas molecules were set against all-electron ΔSCF in PySCF: Si 2p was, on average over 5 shifts, 0.26 eV (12%) too large. In r²SCAN, a cell of twice the area moved six shifts in three clean stacks by up to 0.04 eV (4% of a shift of 1 eV), and a 4 × 4 mesh of k-points by up to 0.01. A shift between two layers includes this model's interface dipole. Its error can only be judged from the band offsets, which have the functional's own error too. In our DFT code's HSE06 its barrier for holes from Si into amorphous SiO₂, as a mean over its interfaces, is 0.90 eV (20%) under the median of 4 laboratories' measurements.", "conventions": "A shift is positive where the binding energy is higher, and counts from a layer's mean line in the clean stack: Si 2p from that of the Si. A mean line is that of the layer's regular inner atoms, with their mean initial state and the mean screening of up to three of them. A shift's initial-state part is that of the core's Kohn–Sham level in the ground state, and its final-state part is the rest, which comes from how the hole is screened. Each binding energy is calculated as a difference from the same line in a gas, and put on an absolute scale by the measured Si 2p at 107.3 eV in SiH₄ (as given in Ozaki, arXiv:1607.05544, 2016). A shift uses no measured value. The valence edge of Si is its bulk's, at the layer's middle in the clean stack, in each functional's own bands, and a crystal's includes spin–orbit coupling. Its distance from this cell's last filled level is our DFT code's, with r²SCAN's for PBEsol. A measurement from the Fermi level is higher by that level's height over the edge. An IAO charge is an atom's charge in our DFT code's intrinsic atomic orbitals, in HSE06, without the hole. Atoms keep their numbers in the clean stack. A depth counts from the plane that divides two layers, which an interface's own atoms can lie on either side of. Both interfaces are Si(111) under SiO₂.", "mean_lines": [{"line": "Si 2p", "layer": "Si", "inner_atoms": 96, "of_which_a_hole_counts_in_the_mean": 1, "shift_eV": "the zero", "Si 2p binding energy from the valence edge of Si, eV": {"HSE06": 99.15, "r²SCAN": 99.3, "PBEsol": 99.62}, "standard_deviation_of_their_initial_state_shifts_in_PBEsol_eV": 0.06, "slope_of_the_layer's_initial_state_shifts_along_z_in_PBEsol_eV_per_nm": 0.0, "part of the line that is screening by the other layers, in the continuum model, eV": 0.03}, {"line": "Si 2p", "layer": "amorphous SiO₂", "inner_atoms": 20, "of_which_a_hole_counts_in_the_mean": 3, "shift_eV": {"HSE06": 3.85, "r²SCAN": 3.96, "PBEsol": 3.58}, "Si 2p binding energy from the valence edge of Si, eV": {"HSE06": 103.0, "r²SCAN": 103.26, "PBEsol": 103.21}, "standard_deviation_of_their_initial_state_shifts_in_PBEsol_eV": 0.15, "slope_of_the_layer's_initial_state_shifts_along_z_in_PBEsol_eV_per_nm": 0.16, "part of the line that is screening by the other layers, in the continuum model, eV": -0.21}], "atoms_with_a_hole": [{"atom": "Si82", "place": "8.0 Å into the Si from interface 1", "bonds_angstrom": {"Si94": 2.356, "Si70": 2.356, "Si89": 2.358, "Si96": 2.359}, "iao_charge": 0.0, "Si 2p shift, eV": {"HSE06": 0.0, "r²SCAN": 0.0, "PBEsol": 0.0}, "parts_of_PBEsol's_shift_eV": {"initial_state": 0.0, "final_state": 0.0}}, {"atom": "Si139", "place": "1.0 Å into the Si from interface 1", "bonds_angstrom": {"O228": 1.671, "Si131": 2.329, "Si128": 2.333, "Si129": 2.418}, "iao_charge": 0.58, "Si 2p shift, eV": {"HSE06": 0.95, "r²SCAN": 0.96, "PBEsol": 0.83}, "parts_of_PBEsol's_shift_eV": {"initial_state": 0.54, "final_state": 0.29}}, {"atom": "Si146", "place": "1.4 Å into the amorphous SiO₂ from interface 1", "bonds_angstrom": {"H147": 1.48, "O256": 1.642, "O199": 1.651, "Si135": 2.342}, "iao_charge": 1.18, "Si 2p shift, eV": {"HSE06": 2.08, "r²SCAN": 2.16, "PBEsol": 1.89}, "parts_of_PBEsol's_shift_eV": {"initial_state": 0.69, "final_state": 1.2}}, {"atom": "Si173", "place": "5.8 Å into the amorphous SiO₂ from interface 1", "bonds_angstrom": {"O214": 1.597, "O195": 1.61, "O255": 1.61, "O231": 1.628}, "iao_charge": 1.85, "Si 2p shift, eV": {"HSE06": 3.89, "r²SCAN": 4.0, "PBEsol": 3.63}, "parts_of_PBEsol's_shift_eV": {"initial_state": 1.26, "final_state": 2.37}}, {"atom": "Si172", "place": "6.0 Å into the amorphous SiO₂ from interface 2", "bonds_angstrom": {"O210": 1.603, "O268": 1.61, "O200": 1.613, "O266": 1.627}, "iao_charge": 1.82, "Si 2p shift, eV": {"HSE06": 3.68, "r²SCAN": 3.79, "PBEsol": 3.42}, "parts_of_PBEsol's_shift_eV": {"initial_state": 1.07, "final_state": 2.35}}, {"atom": "Si163", "place": "5.4 Å into the amorphous SiO₂ from interface 2", "bonds_angstrom": {"O241": 1.594, "O251": 1.606, "O190": 1.617, "O245": 1.638}, "iao_charge": 1.85, "Si 2p shift, eV": {"HSE06": 4.07, "r²SCAN": 4.18, "PBEsol": 3.79}, "parts_of_PBEsol's_shift_eV": {"initial_state": 1.47, "final_state": 2.32}}, {"atom": "Si150", "place": "4.8 Å into the amorphous SiO₂ from interface 2", "bonds_angstrom": {"H151": 1.461, "O254": 1.605, "O210": 1.619, "O242": 1.631}, "iao_charge": 1.57, "Si 2p shift, eV": {"HSE06": 3.16, "r²SCAN": 3.28, "PBEsol": 2.94}, "parts_of_PBEsol's_shift_eV": {"initial_state": 0.7, "final_state": 2.24}}, {"atom": "Si170", "place": "1.7 Å into the amorphous SiO₂ from interface 2", "bonds_angstrom": {"O196": 1.605, "O272": 1.612, "O202": 1.626, "O218": 1.631}, "iao_charge": 1.82, "Si 2p shift, eV": {"HSE06": 3.32, "r²SCAN": 3.43, "PBEsol": 3.06}, "parts_of_PBEsol's_shift_eV": {"initial_state": 1.2, "final_state": 1.86}}, {"atom": "Si5", "place": "0.8 Å into the Si from interface 2", "bonds_angstrom": {"H149": 1.488, "Si16": 2.343, "Si14": 2.346, "Si18": 2.347}, "iao_charge": 0.11, "Si 2p shift, eV": {"HSE06": 0.05, "r²SCAN": 0.08, "PBEsol": 0.01}, "parts_of_PBEsol's_shift_eV": {"initial_state": -0.25, "final_state": 0.26}}, {"atom": "Si21", "place": "1.5 Å into the Si from interface 2", "bonds_angstrom": {"Si7": 2.34, "Si33": 2.355, "Si6": 2.373, "Si3": 2.374}, "iao_charge": -0.14, "Si 2p shift, eV": {"HSE06": -0.21, "r²SCAN": -0.22, "PBEsol": -0.21}, "parts_of_PBEsol's_shift_eV": {"initial_state": -0.31, "final_state": 0.1}}], "agreement_of_the_functionals_on_those_shifts": {"margin": 0.1, "all methods": {"on_each_atom's_sign": {"agree": 8, "disagree": 0, "too_close_to_tell": 2}, "on_each_pair's_order": {"agree": 44, "disagree": 0, "too_close_to_tell": 1}}, "r²SCAN against HSE06": {"on_each_atom's_sign": {"agree": 8, "disagree": 0, "too_close_to_tell": 2}, "on_each_pair's_order": {"agree": 44, "disagree": 0, "too_close_to_tell": 1}, "mean_difference": 0.067, "mean_absolute_difference_as_percent_of_the_mean_size": 3.2, "mean_absolute_difference_in_changes_between_atoms_as_percent_of_their_mean_size": 2.9}, "PBEsol against HSE06": {"on_each_atom's_sign": {"agree": 8, "disagree": 0, "too_close_to_tell": 2}, "on_each_pair's_order": {"agree": 44, "disagree": 0, "too_close_to_tell": 1}, "mean_difference": -0.163, "mean_absolute_difference_as_percent_of_the_mean_size": 7.6, "mean_absolute_difference_in_changes_between_atoms_as_percent_of_their_mean_size": 6.4}}, "PBEsol's initial-state shifts of all the Si atoms, with no hole": [{"layer": "Si", "bonded_to": "two O, one H and one Si", "atoms": 1, "mean_eV": 0.69}, {"layer": "Si", "bonded_to": "three Si and one H", "atoms": 3, "mean_eV": -0.29, "range_eV": [-0.38, -0.23]}, {"layer": "Si", "bonded_to": "three Si and one O", "atoms": 20, "mean_eV": 0.5, "range_eV": [0.3, 0.67]}, {"layer": "Si", "bonded_to": "four Si", "atoms": 121, "mean_eV": -0.06, "range_eV": [-0.55, 0.23]}, {"layer": "amorphous SiO₂", "bonded_to": "three O and one H", "atoms": 1, "mean_eV": 0.7}, {"layer": "amorphous SiO₂", "bonded_to": "four O", "atoms": 36, "mean_eV": 1.25, "range_eV": [0.92, 1.58]}], "median minutes for one hole on 32 CPUs, with each functional starting from the last one's orbitals": {"PBEsol": 4.7, "r²SCAN": 5.8, "HSE06": 22.3}, "run_times": ["single points of the ground state in VASP, in PBEsol, then r²SCAN, then HSE06 (273 atoms): 3,846 s on 32 vCPUs (AMD EPYC).", "single points with a core hole in VASP, in PBEsol, then r²SCAN, then HSE06, 10 runs (273 atoms): 1,418 to 3,056 s each on 32 vCPUs (AMD EPYC, Intel Xeon)."]}